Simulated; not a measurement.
{"formula": "Mg(HSeO3)2", "space_group": "P2_1/c", "property": "Seebeck coefficient against doping and temperature", "of": {"carriers": "electrons"}, "method": {"name": "Boltzmann equation at a constant relaxation time, on r²SCAN's bands with spin–orbit coupling", "program": "The DFT code and BoltzTraP2 26.3.1", "known_error": "In our only tests with gaps over 1 eV in r²SCAN, on three oxides and TiCoSb, whose gaps reach 2.2 eV, it fell short of all 14 measured coefficients, typically by a third. Our checks add no k-points between the lines that a note describes, so a value can occasionally be off by several times what they show, above all where many bands cross near an edge, as in a supercell."}, "notes": ["Each mass is that of one parabolic band with as many electrons and the same conductivity or Seebeck coefficient.", "The values without an axis are for grains of all orientations side by side. In so low a symmetry the axes are the conductivity's principal ones, which are found anew at each doping and temperature.", "While one sign of carrier conducts, the coefficient depends on how the relaxation time changes with energy, and not on its length. The second set of values has scattering in proportion to the density of states, which in doped crystals missed measurements by more, nearly always falling short, and sometimes had the wrong sign.", "The highest power factor is sought among the dopings of 10¹⁷ to 10²¹ per cm³ that give the coefficient the carriers' own sign, and leave the Fermi level within 0.5 eV of the gap.", "Doping only moves the Fermi level in the static crystal's bands, which is crude at 10²¹ per cm³. Phonon drag and polarons are left out, and whether the crystal can be so doped or so heated isn't calculated.", "The remaining notes are on the crystal's structure and ground state.", "The gap in r²SCAN is typically 20 to 30% too narrow, by our tests."], "values": {"net_doping_per_cm3": [1e+18, 1e+19, 1e+20, 1e+21], "seebeck_coefficient_microvolt_per_K": {"300 K": [-584, -387, -199, -66], "600 K": [-684, -486, -292, -124], "900 K": [-742, -544, -348, -165]}, "seebeck_coefficient_with_scattering_by_density_of_states_microvolt_per_K": {"300 K": [-530, -332, -147, -12], "600 K": [-615, -417, -222, -53], "900 K": [-671, -472, -276, -96]}, "seebeck_coefficient_by_axis_microvolt_per_K": {"best conducting": {"300 K": [-583, -386, -198, -57], "600 K": [-673, -474, -279, -103], "900 K": [-723, -525, -328, -199]}, "second": {"300 K": [-589, -392, -205, -89], "600 K": [-710, -512, -319, -159], "900 K": [-776, -578, -382, -141]}, "third": {"300 K": [-581, -383, -195, -48], "600 K": [-666, -468, -272, -94], "900 K": [-714, -516, -319, -133]}}, "conductivity_over_relaxation_time_1e18_per_ohm_m_s": {"300 K": [0.014, 0.14, 1.4, 11], "600 K": [0.012, 0.12, 1.2, 9.6], "900 K": [0.0097, 0.096, 0.95, 8.1]}, "conductivity_over_relaxation_time_by_axis_1e18_per_ohm_m_s": {"best conducting": {"300 K": [0.022, 0.22, 2.1, 17], "600 K": [0.018, 0.18, 1.7, 13], "900 K": [0.013, 0.13, 1.3, 11]}, "second": {"300 K": [0.013, 0.13, 1.3, 12], "600 K": [0.012, 0.12, 1.2, 11], "900 K": [0.011, 0.11, 1.1, 10]}, "third": {"300 K": [0.0082, 0.082, 0.79, 5.7], "600 K": [0.0064, 0.063, 0.61, 4.4], "900 K": [0.0046, 0.046, 0.44, 3.4]}}, "fermi_level_above_the_conduction_band_bottom_eV": {"300 K": [-0.11, -0.05, 0.02, 0.15], "600 K": [-0.28, -0.17, -0.04, 0.12], "900 K": [-0.49, -0.31, -0.13, 0.08]}, "conductivity_mass_in_electron_masses": {"300 K": [2.0, 2.0, 2.0, 2.5], "600 K": [2.3, 2.4, 2.4, 2.9], "900 K": [2.9, 2.9, 3.0, 3.5]}, "seebeck_mass_in_electron_masses": {"300 K": [2.0, 2.0, 2.1, 2.3], "600 K": [2.2, 2.2, 2.2, 2.3], "900 K": [2.3, 2.3, 2.3, 2.3]}, "highest_power_factor_over_relaxation_time_1e10_W_per_m_K2_s": {"300 K": 6.2, "600 K": 15, "900 K": 22}, "doping_at_that_power_factor_per_cm3": {"300 K": 3e+20, "600 K": 6e+20, "900 K": 1e+21}, "seebeck_coefficient_at_that_power_factor_microvolt_per_K": {"300 K": -129, "600 K": -152, "900 K": -168}, "gap_of_these_bands_eV": 4.88}, "structure": {"cell": {"a": 5.575, "b": 5.259, "c": 10.552, "beta": 120.9}, "sites": [["Mg", "2a", 0, 0, 0], ["H", "4e", 0.2968, 0.0394, 0.5273], ["Se", "4e", 0.3226, 0.6824, 0.3348], ["O", "4e", 0.1745, 0.5753, 0.7202], ["O", "4e", 0.2572, 0.7527, 0.9714], ["O", "4e", 0.3141, 0.2165, 0.5677]], "relaxed_in": "r²SCAN", "starting_structure": "a calculated one from the Materials Project"}, "ground_state": {"method": "r²SCAN", "program": "dft", "energy_above_hull_meV_per_atom": 0, "magnetic_order": "none"}, "notes_on_the_results": {"notes": ["The bands have a gap of 4.88 eV, against a gap of 4.89 eV without spin–orbit coupling.", "Within 0.3 eV of their bottom, the conduction bands have minima at the zone-boundary point k = (0.5, 0, 0) (one valley), at Γ (one valley, 0.12 eV higher), at the zone-boundary point k = (0.5, 0, −0.5) (one valley, 0.19 eV higher) and at a point near k = (0.15, 0, −0.51) (2 valleys, 0.27 eV higher). Here k is in the reciprocal axes of the conventional cell. Valleys with a barrier of under 15 meV between them count as one. Where two bands cross, the interpolation can make the crossing look like a valley.", "The sums count the calculated bands' states within 1.2 eV of the band edges, with BoltzTraP2's limit on the Fermi function's argument (fd._FD_XMAX) set to 60. For the second set, our script finds the mean squared velocity at each energy in bins of 0.005 meV, on up to eight randomly shifted k-meshes.", "BoltzTraP2 interpolated the bands from 411 k-points that symmetry leaves distinct, and misses further points near the edges by about 1 meV. The crystal's lattice planes lie up to 9.1 Å apart, so each k-point near a band edge was put on a line of 12 across the zone, at right angles to those planes. As a check, the sums were repeated with lines of half as many, and with a Fourier series that is smoother from one line to the next, each time with other random shifts. That changes the given tables of Seebeck coefficients and conductivities by 3% or less, with a coefficient's size taken as at least 86 μV/K and at most 500."]}, "run_times": {"this_property": ["r²SCAN+SOC single point with band energies, 2 runs (22 atoms, 36 k-points): 44 s (bands at 48 k-points) and 73 s (bands at 98 k-points) on 16 vCPUs (Intel Xeon).", "r²SCAN+SOC single point with band energies, 2 runs (22 atoms, 36 k-points): 98 s (bands at 156 k-points) and 2.5 min (bands at 155 k-points) on 16 vCPUs (Intel Xeon).", "BoltzTraP2, band interpolation and Boltzmann transport, 3 runs (22 atoms, 17 bands): from 29 s (411 irreducible k-points) to 33 s (210 irreducible k-points) on 4 vCPUs (AMD EPYC), summing to 92 s.", "BoltzTraP2, band interpolation and search for valleys (22 atoms, 17 bands, 106 irreducible k-points): 2 s on 4 vCPUs (AMD EPYC).", "Together these used 1.7 vCPU-hours."]}}